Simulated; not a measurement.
{"formula": "Sc3Rh4Ga8", "space_group": "Fm-3m", "property": "plasma frequency and Fermi velocity", "method": {"name": "r²SCAN", "program": "The DFT code and BoltzTraP2 26.3.1", "known_error": "In our tests on 28 metals, its plasma frequencies missed the measured ones by 13% in the median and were mostly too high, most of all in the magnets Fe and FeSn, at 1.7 and 2.6 times the measured."}, "notes": ["BoltzTraP2 interpolated the bands from 752 irreducible k-points. The sums over the Fermi surface are at 300 K, without spin–orbit coupling. The plasma frequency is Drude's, unscreened. All electrons are taken to have one mean free path λ, which isn't calculated. Correlations that make electrons heavier are left out."], "structure": {"cell": {"a": 12.345}, "sites": [["Sc", "24e", 0.2265, 0, 0], ["Rh", "4a", 0, 0, 0], ["Rh", "4b", 0.5, 0.5, 0.5], ["Rh", "24d", 0, 0.25, 0.25], ["Ga", "32f", 0.1473, 0.1473, 0.1473], ["Ga", "32f", 0.373, 0.373, 0.373]], "relaxed_in": "r²SCAN", "starting_structure": "a calculated one from the Alexandria database"}, "values": {"plasma_frequency_eV": 3.43, "rms_fermi_velocity_1e5_m_per_s": 4.61, "resistivity_times_mean_free_path_1e-16_ohm_m2": 20.2}, "ground_state": {"method": "r²SCAN", "program": "dft", "energy_above_hull_meV_per_atom": 36, "magnetic_order": "none"}, "notes_on_the_results": {"notes": ["On their own k-mesh, these sums have 0.33 states per eV and atom at the Fermi level."]}, "run_times": {"this_property": ["r²SCAN single point with band energies, 12 runs (30 atoms, 5×5×5 k-mesh): from 7 s (bands at 22 k-points) to 2.3 min (bands at 320 k-points) on 16 vCPUs, summing to 15 min.", "BoltzTraP2, band interpolation and Boltzmann transport, 6 runs (30 atoms): from 2 s (12 bands, 16 irreducible k-points) to 14 s (12 bands, 752 irreducible k-points) on 4 vCPUs (AMD EPYC), summing to 29 s.", "Together these used 4.0 vCPU-hours."]}}